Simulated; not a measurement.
{"formula": "Fe2TaAl", "space_group": "Fm-3m", "property": "quasiparticle band gap", "method": {"name": "G₀W₀ from r²SCAN with the DFT code's correction for the incomplete basis, without phonons or spin–orbit coupling, but for the values that name the coupling", "program": "The DFT code, with the basis correction from", "known_error": "In our tests on 9 compounds of Fe, Co or Ni, G₀W₀ from r²SCAN with the basis correction and the self-energy's diagonal alone missed 9 measured band gaps by 0.3 eV on average (by 35% in the median) and by 0.4 at worst, and was too wide in 8 and too narrow in 1. Spin–orbit coupling was included in 7 of those tests."}, "notes": ["If the gap lies between d levels of Fe, it is among the least sure in GW, and can change by over 0.5 eV with the functional that GW starts from.", "For the gap with spin–orbit coupling, each band edge is moved as the coupling moves it in r²SCAN.", "G₀W₀'s conduction bottom may be another state than r²SCAN's. So any part of the coupling's effect that comes from lowering that bottom, and not from raising the valence top, may not apply.", "Coordinates of k are in the reciprocal axes of the conventional cell."], "values": {"band_gap_eV": 0.64, "gap_type": "indirect, but nearly direct", "valence_top_at": "Γ", "conduction_bottom_at": "X", "least_direct_gap_eV": 0.68, "least_direct_gap_at": "Γ", "numerical_error_eV": 0.26, "quasiparticle_weight_at_valence_top": 0.7, "quasiparticle_weight_at_conduction_bottom": null, "gap_between_the_same_states_in_r²SCAN_eV": null, "gap_between_the_same_states_with_bare_exchange_eV": null, "band_gap_with_spin_orbit_eV": 0.59, "least_direct_gap_with_spin_orbit_eV": 0.63}, "structure": {"cell": {"a": 5.865}, "sites": [["Fe", "8c", 0.25, 0.25, 0.25], ["Ta", "4a", 0, 0, 0], ["Al", "4b", 0.5, 0.5, 0.5]], "relaxed_in": "r²SCAN", "starting_structure": "a calculated one from the Open Quantum Materials Database"}, "ground_state": {"method": "r²SCAN", "program": "dft", "energy_above_hull_meV_per_atom": 0, "band_gap_eV": 0.73, "band_gap_with_spin_orbit_eV": 0.68, "magnetic_order": "none"}, "notes_on_the_results": {"notes": ["Other k-points, in another valley or along a flat band, lie so near an edge in energy that whether the gap is direct is too close to tell. Taken at face value, the conduction band is 0.02 eV higher at a point near k = (0.57, 0, 0) than at X.", "On 343 k-points, with the screening and the empty bands cut off at 100 eV, G₀W₀'s gap is an unconverged 0.41 eV at the final edges' k-points. Extrapolating the mesh, from 128 and 343 points, changes that by 0.00 eV. The DFT code's own correction for the incomplete basis, taken from two further runs on that finer mesh, one without it and one with it and with the program's own choice of bands and screening cutoff, changes it by +0.23 eV. An edge lies between the mesh's points, where the correction is interpolated. The numerical error is about ±0.26 eV, mostly from the basis. The basis's share of that error isn't measured for this crystal, but is taken as 40% of the correction, and at least 0.25 eV.", "The correction brings another state to the conduction bottom, at a k-point that only the coarser mesh has, so its change is estimated from like states. Its weight Z and the gaps between the same states aren't given.", "The compact d levels of Fe converge very slowly with the basis in GW, so where they form a band edge, the gap rests on the DFT code's correction for that basis, and may be off by a few tenths of an eV.", "As is usual, this G₀W₀ takes only the self-energy's diagonal, and linearises the quasiparticle equation. The weights Z are from the runs without the basis correction.", "The DFT code gives the quasiparticle levels and their correction for the basis, and our own scripts extrapolate them in k-points and interpolate them onto a denser mesh of k-points."]}, "run_times": {"this_property": ["G₀W₀@r²SCAN quasiparticle energies with their ground state, 2 runs (4 atoms, 139 bands, 100 eV screening cutoff): 7 s (128 k-points) and 19 s (7×7×7 k-mesh) on 4 vCPUs (Intel Xeon).", "r²SCAN single point with band energies (4 atoms, 432 k-points, bands at 26 k-points): 5 s on 4 vCPUs (Intel Xeon).", "G₀W₀@r²SCAN quasiparticle energies without the basis correction, with their ground state (4 atoms, 7×7×7 k-mesh, 139 bands, 100 eV screening cutoff): 22 s on 4 vCPUs (Intel Xeon).", "G₀W₀@r²SCAN quasiparticle energies with the basis correction, with their ground state (4 atoms, 7×7×7 k-mesh, 111 bands, 100 eV screening cutoff): 27 s on 4 vCPUs (Intel Xeon).", "r²SCAN+SOC single point with band energies (4 atoms, 7×7×7 k-mesh, with a search for the band edges over many further k-points): 6 s on 4 vCPUs (Intel Xeon).", "Together these used 5.7 vCPU-minutes."]}}